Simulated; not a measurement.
{"formula": "Y2Au2Zn3", "space_group": "C2/m", "property": "relaxed structure and formation energy", "method": {"name": "r²SCAN", "program": "our DFT code", "known_error": "On alloys and other crystals with few anions or none in our tests, it missed measured formation enthalpies by 0.05 eV per atom and volumes by 1.5% on average. Its competing phases and elements may have used any of our builds. Put on one zero, their energies agreed within 0.13 meV per atom in nine of ten, but about one magnetic run in fifty ended in another state."}, "notes": ["A learned potential took the relaxation's first steps, and DFT finished it. No distortion of lower symmetry was looked for, except any that an order of spins or orbitals brings, so the crystal may be unstable against one.", "The values with spin–orbit coupling rest on a further run, with no atom moved. All the others leave it out. In our tests on six compounds, our DFT code and VASP differed by 0.01 eV per atom on average in the coupling's effect on the formation energy.", "The hull is built from a list of measured and predicted phases of these elements, in the same method. Most of those were relaxed by a learned potential and then loosely by DFT, which in a few left the potential's cell as it was.", "In our tests the cohesive energies of 22 transition metals missed by 0.4 eV per atom on average, and a compound carries its elements' errors in proportion.", "The states at the Fermi level are averaged over about 0.1 eV.", "A label such as Zn1 counts that element's sites, in the structure's order.", "The formation energy is relative to hcp Y (ferromagnetic in r²SCAN, unlike the real metal; the moments lower that metal by about 40 meV per Y atom), fcc Au and hcp Zn.", "Our list of phases has no other structure of this formula, so none was compared."], "structure": {"cell": {"a": 9.913, "b": 4.485, "c": 6.551, "beta": 110.11}, "sites": [["Y", "4i", 0.3528, 0, 0.232], ["Au", "4i", 0.3458, 0, 0.7677], ["Zn", "2a", 0, 0, 0], ["Zn", "4i", 0.0988, 0, 0.4206]], "relaxed_in": "r²SCAN", "before_relaxation": {"source": "a calculated one from the Alexandria database", "space_group": "C2/m", "cell": {"a": 9.959, "b": 4.53, "c": 6.64, "beta": 110.2}, "sites": [["Y", "4i", 0.3524, 0, 0.2323], ["Au", "4i", 0.3466, 0, 0.7724], ["Zn", "2a", 0, 0, 0], ["Zn", "4i", 0.1, 0, 0.4227]]}}, "values": {"formation_energy_eV_per_atom": -0.634, "energy_above_hull_meV_per_atom": 30, "cohesive_energy_eV_per_atom": 3.42, "band_gap_eV": 0.0, "states_at_fermi_level_per_eV_per_atom": 0.45, "unenhanced_sommerfeld_coefficient_mJ_per_K2_per_mol_of_atoms": 1.05, "density_g_per_cm3": 9.32, "volume_Å3_per_atom": 19.54, "magnetic_order": "none", "formation_energy_with_spin_orbit_eV_per_atom": -0.655, "band_gap_with_spin_orbit_eV": 0.0, "states_at_fermi_level_with_spin_orbit_per_eV_per_atom": 0.43, "dimensions_of_bonding": 3, "is_polar": false, "nearest_neighbours_Å": {"Zn–Zn": 2.51, "Au–Zn": 2.71, "Y–Au": 2.98}, "neighbours": {"Y": "4 Au (2 at 2.98, 1 at 2.99 and 1 at 3.02 Å) and 8 Zn at 3.11 to 3.32 Å", "Au": "5 Zn (3 at 2.71 and 2 at 2.84 Å) and 4 Y (2 at 2.98, 1 at 2.99 and 1 at 3.02 Å)", "Zn1": "2 Zn at 2.59 Å, 4 Au at 2.84 Å and 6 Y (2 at 3.30 and 4 at 3.32 Å)", "Zn2": "2 Zn at 2.51 and 2.59 Å, 3 Au at 2.71 Å and 5 Y (2 at 3.11, 1 at 3.16 and 2 at 3.23 Å)"}, "shortest_distances_of_other_pairs_Å": {"Au–Au": 3.5, "Y–Y": 3.72}, "lowest_mixture_of_other_formulas": [{"formula": "YAuZn", "space_group": "Pnma", "share_of_atoms": 0.708, "formation_energy_eV_per_atom": -0.749, "structure_is_by_analogy": true}, {"formula": "Y3Au4Zn7", "space_group": "C2/m", "share_of_atoms": 0.174, "formation_energy_eV_per_atom": -0.577, "structure_is_from": "Alexandria"}, {"formula": "Y2Zn17", "space_group": "R-3m", "share_of_atoms": 0.118, "formation_energy_eV_per_atom": -0.283, "structure_is_from": "the Materials Project"}], "energy_above_that_mixture_meV_per_atom": 30}, "notes_on_the_results": {"notes": ["No lower state came from starting with parallel or opposed spins."]}, "run_times": {"relaxation_and_ground_state": ["The learned potential PET-MAD, first guess at the structure, which DFT may not use (7 atoms): 19 s on 4 vCPUs (AMD EPYC).", "Our DFT code, r²SCAN single point, 7 runs (7 atoms): from 7 s (288 k-points, light settings) to 19 s (240 k-points, spin-polarised, light settings) on 4 vCPUs (AMD EPYC), summing to 91 s.", "Our DFT code, r²SCAN single point, 5 runs: from 5 s (7 atoms, 784 k-points) to 22 s (14 atoms, 144 k-points, spin-polarised, light settings) on 16 vCPUs (AMD EPYC), summing to 71 s.", "Our DFT code, r²SCAN relaxation (7 atoms, 288 k-points, 9 steps): 14 s on 16 vCPUs (AMD EPYC).", "Our DFT code, r²SCAN single point with band energies (7 atoms, 384 k-points, bands at 424 k-points): 13 s on 16 vCPUs (AMD EPYC).", "Our DFT code, r²SCAN single point with density of states (7 atoms, 135 k-points, 1,080-point k-mesh for the density of states): 8 s on 16 vCPUs (AMD EPYC).", "Our DFT code, r²SCAN+SOC single point with density of states (7 atoms, 135 k-points, 1,080-point k-mesh for the density of states): 26 s on 16 vCPUs (AMD EPYC).", "Together these used 43 vCPU-minutes."]}}